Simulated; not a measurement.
{"formula": "CsNaCoCl4", "space_group": "P2_1/m", "property": "magnetic ground state among collinear orders", "method": {"name": "r²SCAN+U+rVV10 (U = 2.3 eV on Co)", "program": "dft", "known_error": "On oxides and halides with a U in our tests, it told rightly whether a magnet has a net moment or is an antiferromagnet in 158 of 184, missed measured ordered moments by 0.3 μB on average, and gave an order to 10 of 11 that really have none. Its competing phases and elements may have used any of our builds. Put on one zero, their energies agreed within 0.13 meV per atom in nine of ten, but about one magnetic run in fifty ended in another state."}, "notes": ["The moments are spins alone, and a site's is that within a sphere whose radius is about 0.4 of its atom's shortest bond.", "A label such as Cl1 counts that element's sites, in the structure's order.", "In our tests on five chlorides and bromides, the gap in r²SCAN with a U was up to 1.5 eV too narrow."], "caution": "Some of these results are doubtful; see the notes after them.", "values": {"magnetic_order": "antiferromagnetic", "kind_of_order_is_decided_in_this_method": true, "net_moment_μB_per_formula_unit": 0.0, "site_moments_μB": {"Co": [2.56, -2.56], "Cl1": [0.04, -0.04], "Cl2": [0.05, -0.05], "Cl3": [0.05, -0.05]}, "list_of_orders": [{"order": "the ground state's order (spins opposed in half of the Co–Co pairs at 5.32 Å, all at 6.51 Å and half at 6.73 Å)", "energy_meV_per_magnetic_atom": -0.8}, {"order": "spins opposed in half of the Co–Co pairs at 5.32 Å, none at 6.51 Å and half at 6.73 Å", "energy_meV_per_magnetic_atom": -0.7}, {"order": "spins opposed in all of the Co–Co pairs at 5.32 Å, all at 6.51 Å and all at 6.73 Å", "energy_meV_per_magnetic_atom": -0.4}, {"order": "spins opposed in all of the Co–Co pairs at 5.32 Å, none at 6.51 Å and all at 6.73 Å", "energy_meV_per_magnetic_atom": -0.4}, {"order": "parallel spins", "energy_meV_per_magnetic_atom": 0}]}, "structure": {"cell": {"a": 6.514, "b": 6.978, "c": 9.195, "beta": 109.31}, "sites": [["Cs", "2e", 0.2441, 0.25, 0.4373], ["Na", "2e", 0.2865, 0.25, 0.9537], ["Co", "2e", 0.7137, 0.25, 0.8283], ["Cl", "2e", 0.8883, 0.25, 0.651], ["Cl", "2e", 0.9527, 0.25, 0.0686], ["Cl", "4f", 0.48, -0.0022, 0.7906]], "relaxed_in": "r²SCAN+U+rVV10 (U = 2.3 eV on Co)", "starting_structure": "a calculated one from the Alexandria database"}, "ground_state": {"method": "r²SCAN+U+rVV10", "program": "dft", "energy_above_hull_meV_per_atom": 50}, "notes_on_the_results": {"notes": ["By their coarse meshes of k-points, the list's energies can be several meV off.", "The lowest orders that were compared lie within 1 meV per magnetic atom of each other, so in this method the crystal would order only below about 10 K, if at all, unless other pairs of spins couple more strongly.", "Spins are opposed in half of the Co–Co pairs at 5.32 Å and in half at 5.97 Å. The spins form alternating (110) layers, 4.6 Å apart.", "This is the lowest state found from 11 collinear starts. The list's distances and energies, per Co, are from rougher runs with fewer k-points, on the structure relaxed from parallel spins. With the full k-points, and relaxed only where that promised a gain, this state lies 0.8 meV per Co below parallel spins. Relaxing this order promised next to no gain, so its structure is the one to which the parallel start relaxed. The list leaves out further states, from −0.4 up.", "The electrons with a U may settle in several states, and this is the lowest that a search found in this cell."]}}